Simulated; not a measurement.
{"formula": "LiTlThSe3", "space_group": "Cmcm", "property": "phonon spectrum", "method": {"name": "harmonic phonons by finite displacements in r²SCAN+rVV10", "program": "Our DFT code for the forces and phonopy 4.13 for the interpolation, with our own scripts for the force constants and sums", "known_error": "In our tests of r²SCAN, 11 of 136 crystals with a measured structure had an imaginary mode, and in 7 crystals whose lowest mode was at 20i to 73i cm⁻¹, VASP's lay within 9 cm⁻¹ of it."}, "notes": ["The force constants are from frozen waves at 6 distinct wavevectors, on a superlattice that is at least 8 Å across.", "The LO–TO splitting is from Born charges and ε∞ found by perturbation theory in our DFT code with r²SCAN.", "The optical frequencies at Γ are without the shift of the longitudinal modes.", "The zone's boundary is listed only where a wave doubles the cell.", "The dispersion's lines are in the reciprocal axes of the conventional cell, and run from Γ up to the wave that doubles the primitive cell. A point with * is interpolated, which is least sure for the lowest branches, and can make a real mode imaginary. At ζ = 0 the longitudinal modes have their shift for that direction. On a superlattice under 10 Å across, a low mode with * can be off by half or more, as one was in our test of HfVGe.", "A negative frequency is an imaginary one.", "Wavevectors q are in the reciprocal axes of the conventional cell. After ≡ comes the shortest equivalent one.", "The vibrations are calculated without spin–orbit coupling, which can shift them with such heavy atoms.", "The remaining notes are on the crystal's structure and ground state.", "The gap in r²SCAN+rVV10 is typically 20 to 30% too narrow, by our tests."], "caution": "Some of these results are doubtful; see the notes after them.", "values": {"has_imaginary_modes": true, "most_imaginary_frequency_cm-1": -11, "most_imaginary_at": "q = (1, 0, 0) ≡ (0, 1, 0)", "highest_frequency_cm-1": 420, "optical_frequencies_at_gamma_cm-1": [23, 29, 31, 35, 37, 39, 48, 51, 75, 78, 88, 93, 95, 100, 116, 118, 124, 136, 136, 138, 139, 153, 159, 165, 168, 172, 201, 308, 318, 332, 332, 411, 418], "highest_longitudinal_frequency_at_gamma_cm-1": 420, "frequencies_at_zone_boundary_cm-1": {"q = (1, 0, 0) ≡ (0, 1, 0)": [-11, 21, 25, 29, 30, 34, 38, 44, 46, 49, 50, 63, 71, 80, 93, 99, 99, 122, 127, 128, 136, 137, 137, 137, 148, 164, 166, 170, 181, 199, 311, 326, 332, 333, 413, 415], "q = (0, 0, 1/2)": [14, 14, 24, 24, 31, 31, 39, 39, 49, 49, 63, 63, 83, 83, 97, 97, 111, 111, 116, 116, 136, 136, 139, 139, 156, 156, 168, 168, 208, 208, 313, 313, 332, 332, 419, 419], "q = (1, 0, 1/2) ≡ (0, 1, 1/2)": [15, 15, 30, 30, 37, 37, 42, 42, 47, 47, 59, 59, 74, 74, 96, 96, 109, 109, 125, 125, 136, 136, 137, 137, 151, 151, 174, 174, 195, 195, 318, 318, 333, 333, 415, 415], "q = (1/2, 1/2, 0)": [18, 19, 31, 40, 40, 45, 45, 48, 63, 68, 76, 77, 91, 95, 99, 101, 109, 117, 127, 129, 137, 138, 141, 143, 150, 166, 167, 170, 175, 199, 301, 302, 345, 350, 412, 419], "q = (1/2, 1/2, 1/2)": [18, 18, 37, 37, 40, 40, 49, 49, 71, 71, 83, 83, 86, 86, 102, 102, 108, 108, 128, 128, 137, 137, 142, 142, 155, 155, 168, 168, 193, 193, 302, 302, 348, 348, 415, 415]}, "dispersion_cm-1": {"(ζ, 0, 0)": {"ζ = 0": [0, 0, 0, 23, 29, 31, 37, 39, 40, 48, 51, 75, 78, 88, 93, 95, 103, 115, 118, 124, 136, 138, 139, 153, 159, 165, 168, 172, 195, 201, 308, 318, 332, 344, 411, 418], "ζ = 1/2*": [17, 19, 32, 40, 41, 44, 45, 48, 63, 68, 76, 77, 91, 95, 98, 102, 109, 116, 127, 129, 137, 137, 142, 144, 150, 167, 167, 168, 177, 199, 301, 303, 345, 350, 412, 419], "ζ = 1": [-11, 21, 25, 29, 30, 34, 38, 44, 46, 49, 50, 63, 71, 80, 93, 99, 99, 122, 127, 128, 136, 137, 137, 137, 148, 164, 166, 170, 181, 199, 311, 326, 332, 333, 413, 415]}, "(0, ζ, 0)": {"ζ = 0": [0, 0, 0, 23, 29, 31, 35, 37, 39, 48, 63, 78, 79, 88, 93, 95, 100, 117, 118, 133, 136, 136, 138, 139, 153, 159, 165, 168, 187, 201, 308, 326, 332, 332, 411, 418], "ζ = 1/2*": [8, 19, 22, 24, 26, 30, 35, 37, 45, 49, 57, 69, 77, 84, 93, 97, 99, 120, 120, 132, 136, 136, 138, 138, 149, 164, 164, 169, 184, 200, 310, 326, 332, 333, 412, 416], "ζ = 1": [-11, 21, 25, 29, 30, 34, 38, 44, 46, 49, 50, 63, 71, 80, 93, 99, 99, 122, 127, 128, 136, 137, 137, 137, 148, 164, 166, 170, 181, 199, 311, 326, 332, 333, 413, 415]}, "(0, 0, ζ)": {"ζ = 0": [0, 0, 0, 28, 29, 31, 35, 37, 44, 48, 51, 75, 78, 88, 93, 100, 108, 115, 118, 124, 136, 136, 138, 139, 153, 160, 165, 172, 201, 212, 308, 318, 332, 332, 418, 420], "ζ = 1/4*": [6, 14, 20, 26, 28, 31, 36, 44, 45, 47, 51, 73, 79, 87, 95, 99, 108, 116, 117, 119, 136, 136, 138, 139, 154, 159, 166, 170, 203, 211, 310, 316, 332, 332, 418, 420], "ζ = 1/2": [14, 14, 24, 24, 31, 31, 39, 39, 49, 49, 63, 63, 83, 83, 97, 97, 111, 111, 116, 116, 136, 136, 139, 139, 156, 156, 168, 168, 208, 208, 313, 313, 332, 332, 419, 419]}}, "density_of_states": {"bin_width_cm-1": 25, "percent_of_modes": [6, 16, 9, 11, 11, 13, 11, 5, 1, 0, 0, 0, 6, 6, 0, 0, 6], "percent_imaginary": "<0.1"}, "mean_frequency_cm-1": null, "zero_point_energy_meV_per_atom": null, "vibrational_entropy_J_per_K_mol_atoms": null, "isochoric_heat_capacity_J_per_K_mol_atoms": null}, "structure": {"cell": {"a": 4.308, "b": 13.811, "c": 11.199}, "sites": [["Li", "4c", 0, 0.4577, 0.25], ["Tl", "4c", 0, 0.7406, 0.25], ["Th", "4a", 0, 0, 0], ["Se", "4c", 0, 0.0604, 0.25], ["Se", "8f", 0, 0.3661, 0.0555]], "relaxed_in": "r²SCAN+rVV10", "starting_structure": "a calculated one from the Open Quantum Materials Database"}, "ground_state": {"method": "r²SCAN+rVV10", "program": "our DFT code", "energy_above_hull_meV_per_atom": 21, "magnetic_order": "none"}, "notes_on_the_results": {"notes": ["There are imaginary modes at 1 of the 6 wavevectors that were calculated. The lowest calculated mode is 11i cm⁻¹ at the zone-boundary point q = (1, 0, 0) ≡ (0, 1, 0). It has 53% of its kinetic energy on Tl, 24% on Th and 23% on Se, and moves the atoms mostly along c. Tl moves furthest. So the crystal would probably distort at 0 K, unless zero-point motion prevents it. Heat can make such a structure stable, which harmonic phonons can't show.", "The sums over the modes don't count as values, since they need every mode to be real. With every imaginary mode taken as a real one of the same size, the sums over the zone give a mean frequency of 141 cm⁻¹, a zero-point energy of 26.3 meV per atom, and at 298 K an entropy of 42.9 and a heat capacity of 23.6 J/(K·mol of atoms). The lowest gap in the spectrum runs from 212 to 301 cm⁻¹."]}, "run_times": {"this_property": ["Our DFT code, r²SCAN+rVV10 single point (12 atoms, 96 k-points): 56 s on 4 vCPUs (Intel Xeon).", "Our DFT code, r²SCAN+rVV10 single point, 56 runs: from 8 s (12 atoms, 96 k-points) to 2.0 min (24 atoms, 48 k-points) on 16 vCPUs, summing to 40 min.", "Our DFT code, r²SCAN DFPT permittivity and Born charges with their ground state (12 atoms, 81 k-points, further k-points of its own for the field's response): 20 s on 16 vCPUs (AMD EPYC).", "phonopy, phonon spectrum and thermal properties from given force constants (12 atoms): 3 s on 4 vCPUs (AMD EPYC).", "phonopy, phonon density of states from given force constants (12 atoms): 2 s on 4 vCPUs (AMD EPYC).", "phonopy, phonon dispersion from given force constants (12 atoms): 2 s on 4 vCPUs (AMD EPYC).", "Together these used 11 vCPU-hours."]}}